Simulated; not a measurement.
{"formula": "Y2Cu4InGa3", "space_group": "P-4m2", "property": "electric field gradients and quadrupole couplings", "method": {"name": "r²SCAN", "program": "dft", "known_error": "In our tests on 74 crystals, 83 quadrupole couplings of various elements lay typically 10% from the measured ones, and within 25% four times in five, though small ones can be far off."}, "notes": ["The gradients are for atoms at rest. Vzz is the tensor's principal value of largest size. A coupling is the size of eQVzz/h, for the isotope's tabulated quadrupole moment Q (Stone, IAEA, INDC(NDS)-0833, 2021). A site's number counts its element's sites in the structure's order.", "Spin–orbit coupling is left out, which can move the gradients at and beside In. In our tests it moved some heavy elements' by next to nothing, and Bi's in Bi₂Se₃ by over half."], "caution": "Some of these results are doubtful; see the notes after them.", "values": {"sites": {"Y": {"Vzz_1e21_V_per_m2": 3.15, "asymmetry": 0.15}, "Cu1": {"Vzz_1e21_V_per_m2": 0.06, "asymmetry": 0.0, "Vzz_axis": "along c", "isotope": "63Cu", "quadrupole_coupling_size_MHz": 0.31, "highest_NQR_line_MHz": 0.155}, "Cu2": {"Vzz_1e21_V_per_m2": 0.11, "asymmetry": 0.0, "Vzz_axis": "along c", "isotope": "63Cu", "quadrupole_coupling_size_MHz": 0.572, "highest_NQR_line_MHz": 0.286}, "Cu3": {"Vzz_1e21_V_per_m2": 0.07, "asymmetry": 0.08, "Vzz_axis": "along c (towards a neighbouring Ga)", "isotope": "63Cu", "quadrupole_coupling_size_MHz": 0.357, "highest_NQR_line_MHz": 0.179}, "In": {"Vzz_1e21_V_per_m2": -7.68, "asymmetry": 0.0, "isotope": "115In", "quadrupole_coupling_size_MHz": 143, "highest_NQR_line_MHz": 23.9}, "Ga1": {"Vzz_1e21_V_per_m2": -3.27, "asymmetry": 0.0, "isotope": "69Ga", "quadrupole_coupling_size_MHz": 13.5, "highest_NQR_line_MHz": 6.75}, "Ga2": {"Vzz_1e21_V_per_m2": 1.11, "asymmetry": 0.11, "isotope": "69Ga", "quadrupole_coupling_size_MHz": 4.58, "highest_NQR_line_MHz": 2.3}}}, "structure": {"cell": {"a": 4.152, "c": 10.197}, "sites": [["Y", "2g", 0, 0.5, 0.2354], ["Cu", "1a", 0, 0, 0], ["Cu", "1b", 0.5, 0.5, 0], ["Cu", "2g", 0, 0.5, 0.6469], ["In", "1c", 0.5, 0.5, 0.5], ["Ga", "1d", 0, 0, 0.5], ["Ga", "2g", 0, 0.5, 0.8772]], "relaxed_in": "r²SCAN", "starting_structure": "a calculated one from the Alexandria database"}, "ground_state": {"method": "r²SCAN", "program": "dft", "energy_above_hull_meV_per_atom": 24, "magnetic_order": "none"}, "notes_on_the_results": {"notes": ["At Cu2, a coarser mesh of k-points changes the gradient by 25%.", "At Cu3, a coarser mesh of k-points changes the gradient by 18%.", "By Löwdin's projections, Cu1's d orbitals hold 9.69 electrons, and dxy + dx²−y² − (dxz + dyz)/2 − dz² is +0.01, with z along the axis of Vzz; Cu2's d orbitals hold 9.69 electrons, and dxy + dx²−y² − (dxz + dyz)/2 − dz² is +0.01, with z along the axis of Vzz; Cu3's d orbitals hold 9.71 electrons, and dxy + dx²−y² − (dxz + dyz)/2 − dz² is 0.00, with z along the axis of Vzz. These counts move charge from anions to cations, so they compare only between sites with like neighbours, and to about 0.03 electron. A positive imbalance makes Vzz more positive, but uneven p orbitals, which aren't counted, often outweigh it.", "At Y, In, Ga1 and Ga2, a coarser mesh of k-points may change the gradient by up to a quarter, or by 0.04 × 10²¹ V/m² where it is small."]}, "run_times": {"this_property": ["r²SCAN single point with electric field gradients (10 atoms, 2,250 k-points): 44 s on 16 vCPUs (AMD EPYC).", "r²SCAN single point with electric field gradients (10 atoms, 1,024 k-points): 64 s on 4 vCPUs (AMD EPYC).", "r²SCAN single point (10 atoms, 486 k-points): 51 s on 4 vCPUs (AMD EPYC).", "Together these used 19 vCPU-minutes."]}}